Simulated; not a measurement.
{"formula": "Tl2P2S6", "space_group": "Immm", "property": "relaxed structure and formation energy", "method": {"name": "r²SCAN", "program": "our DFT code", "known_error": "On compounds other than oxides and halides in our tests, it missed measured formation enthalpies by 0.06 eV per atom and volumes by 1.6% on average. Its competing phases and elements may have used any of our builds. Put on one zero, their energies agreed within 0.13 meV per atom in nine of ten, but about one magnetic run in fifty ended in another state."}, "notes": ["A learned potential took the relaxation's first steps, and DFT finished it. No distortion of lower symmetry was looked for, except any that an order of spins or orbitals brings, so the crystal may be unstable against one.", "The values with spin–orbit coupling rest on a further run, with no atom moved. All the others leave it out. In our tests on six compounds, our DFT code and VASP differed by 0.01 eV per atom on average in the coupling's effect on the formation energy.", "The hull is built from a list of measured and predicted phases of these elements, in the same method. Most of those were relaxed by a learned potential and then loosely by DFT, which in a few left the potential's cell as it was.", "Without spin–orbit coupling, which lowers free atoms of Tl, Pb, Bi and Po, the cohesive energy is too high.", "A label such as S1 counts that element's sites, in the structure's order.", "The formation energy is relative to hcp Tl, black P (measured enthalpies usually start from red P or else from white P, which lies higher) and orthorhombic S₈.", "Our list of phases has no other structure of this formula, so none was compared.", "The gap in r²SCAN is typically 20 to 30% too narrow, by our tests."], "structure": {"cell": {"a": 6.982, "b": 8.075, "c": 9.08}, "sites": [["Tl", "4g", 0, 0.2592, 0], ["P", "4i", 0, 0, 0.3374], ["S", "4h", 0, 0.1927, 0.5], ["S", "8m", 0.2406, 0, 0.2227]], "relaxed_in": "r²SCAN", "before_relaxation": {"source": "a measured one from the Crystallography Open Database", "space_group": "Immm", "cell": {"a": 6.892, "b": 7.932, "c": 9.019}, "sites": [["Tl", "4g", 0, 0.2649, 0], ["P", "4i", 0, 0, 0.3372], ["S", "4h", 0, 0.1949, 0.5], ["S", "8m", 0.2427, 0, 0.222]]}}, "values": {"formation_energy_eV_per_atom": -0.421, "energy_above_hull_meV_per_atom": 0, "cohesive_energy_eV_per_atom": 3.29, "band_gap_eV": 2.02, "gap_is_direct": true, "least_direct_gap_eV": 2.02, "density_g_per_cm3": 4.3, "volume_Å3_per_atom": 25.6, "magnetic_order": "none", "formation_energy_with_spin_orbit_eV_per_atom": -0.387, "band_gap_with_spin_orbit_eV": 2.02, "least_direct_gap_with_spin_orbit_eV": 2.02, "dimensions_of_bonding": 3, "is_polar": false, "nearest_neighbours_Å": {"P–S": 1.98, "Tl–S": 3.36}, "neighbours": {"Tl": "10 S (4 at 3.36, 2 at 3.51 and 4 at 3.66 Å)", "P": "4 S (2 at 1.98 and 2 at 2.14 Å)", "S1": "2 P at 2.14 Å (87° apart) and 2 Tl at 3.51 Å", "S2": "1 P at 1.98 Å and 4 Tl (2 at 3.36 and 2 at 3.66 Å)"}, "shortest_distances_of_other_pairs_Å": {"Tl–P": 3.71, "Tl–Tl": 3.89}, "lowest_mixture_of_other_formulas": [{"formula": "Tl4P2S6", "space_group": "P2_1/c", "share_of_atoms": 0.6, "formation_energy_eV_per_atom": -0.51, "structure_is_by_analogy": true}, {"formula": "P2S7", "space_group": "P2_1/c", "share_of_atoms": 0.225, "formation_energy_eV_per_atom": -0.178, "structure_is_from": "the Materials Project"}, {"formula": "P4S10", "space_group": "P-1", "share_of_atoms": 0.175, "formation_energy_eV_per_atom": -0.221, "structure_is_from": "the Materials Project"}], "energy_above_that_mixture_meV_per_atom": -36}, "measured": ["Measured at an unlisted temperature: a = 6.892 Å, b = 7.932 Å and c = 9.019 Å (Zeitschrift für Naturforschung B 38, 1575, 1983; COD 7222697). The relaxed volume is 3.8% larger. In the measured cell, the relaxed fractional coordinates put every atom within 0.05 Å of its measured place.", "Measured: volume 24.65 Å³/atom (diffraction)."], "notes_on_the_results": {"notes": ["Through its 10 S, Tl shares faces with 2 Tl, edges with 4 Tl and 6 P, and corners with 10 Tl. Through its 4 S, P shares edges with 6 Tl and 1 P.", "The relaxed crystal is itself among the listed phases, one from the Materials Project, and the Materials Project or the COD lists a sample in its space group.", "No moments survive from a start with parallel spins.", "The band gap is direct, at the zone-boundary point k = (0, 0.5, 0.5). The valence bands are as high at a point near k = (0, 0.09, 0.43), to within 0.01 eV. Here k is in the reciprocal axes of the conventional cell."]}, "run_times": {"relaxation_and_ground_state": ["Our DFT code, r²SCAN single point, 2 runs (10 atoms): 7 s (3×3×3 k-mesh) and 11 s (45 k-points, spin-polarised) on 4 vCPUs (AMD EPYC).", "Our DFT code, r²SCAN relaxation (10 atoms, 45 k-points, 8 steps): 21 s on 4 vCPUs (AMD EPYC).", "Our DFT code, r²SCAN relaxation (10 atoms, 144 k-points, 2 steps): 7 s on 16 vCPUs (AMD EPYC).", "Our DFT code, r²SCAN single point with band energies, 3 runs (10 atoms, 45 k-points): from 9 s (bands at 11 k-points) to 14 s (bands at 52 k-points) on 4 vCPUs (AMD EPYC), summing to 33 s.", "Our DFT code, r²SCAN+SOC single point with band energies (10 atoms, 3×3×3 k-mesh, bands at 11 k-points): 7 s on 16 vCPUs (AMD EPYC).", "Together these used 8.5 vCPU-minutes."]}}